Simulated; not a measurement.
{"formula": "Cu2ScAlO4", "space_group": "P-3m1", "property": "relaxed structure and formation energy", "method": {"name": "r²SCAN", "program": "dft", "known_error": "On oxides and halides in our tests, it missed measured formation enthalpies by 0.07 eV per atom and volumes by 1% on average. Its competing phases and elements may have used one too. Put on one zero, their energies agreed within 0.13 meV per atom in nine of ten, but about one magnetic run in fifty ended in another state."}, "notes": ["A learned potential took the relaxation's first steps, and DFT finished it. No distortion of lower symmetry was looked for, except any that an order of spins or orbitals brings, so the crystal may be unstable against one.", "The hull is built from a list of measured and predicted phases of these elements, in the same method. Most of those were relaxed by a learned potential and then loosely by DFT, which in a few left the potential's cell as it was.", "In our tests the cohesive energies of 22 transition metals missed by 0.4 eV per atom on average, and a compound carries its elements' errors in proportion.", "A label such as O1 counts that element's sites, in the structure's order.", "The formation energy is relative to fcc Cu, hcp Sc (ferromagnetic in r²SCAN, unlike the real metal; the moments lower that metal by about 40 meV per Sc atom), fcc Al and O₂ molecules.", "Our list of phases has no other structure of this formula, so none was compared.", "r²SCAN binds monovalent Cu in oxides too weakly against divalent Cu and the metal, by about 0.1 eV for each Cu atom in our test against measurement. So it makes Cu₂O unstable against CuO and Cu, though the real one is stable.", "r²SCAN puts Cu's and Ag's filled d levels too high, so such a compound's gap is typically 0.8 to 1.5 eV too narrow, and can close."], "values": {"formation_energy_eV_per_atom": -2.362, "energy_above_hull_meV_per_atom": 83, "cohesive_energy_eV_per_atom": 5.71, "band_gap_eV": 2.2, "gap_is_direct": false, "least_direct_gap_eV": 2.45, "density_g_per_cm3": 4.83, "volume_Å3_per_atom": 11.31, "magnetic_order": "none", "dimensions_of_bonding": 3, "is_polar": false, "nearest_neighbours_Å": {"Cu–O": 1.83, "Al–O": 1.97, "Sc–O": 2.06}, "neighbours": {"Cu": "2 O at 1.83 and 1.85 Å (180° apart)", "Sc": "6 O at 2.06 Å [ScO₆ octahedron, angles 86 to 94°]", "Al": "6 O at 1.97 Å [AlO₆ octahedron, angles 80 to 100°]", "O1": "1 Cu at 1.83 Å and 3 Sc at 2.06 Å", "O2": "1 Cu at 1.85 Å and 3 Al at 1.97 Å"}, "shortest_distances_of_other_pairs_Å": {"Cu–Cu": 3.03, "Sc–Sc": 3.03, "Al–Al": 3.03, "Cu–Al": 3.27, "Cu–Sc": 3.41}, "lowest_mixture_of_other_formulas": [{"formula": "CuAlO2", "space_group": "P6_3/mmc", "share_of_atoms": 0.5, "formation_energy_eV_per_atom": -2.288, "structure_is_from": "the Materials Project"}, {"formula": "Sc2O3", "space_group": "Ia-3", "share_of_atoms": 0.312, "formation_energy_eV_per_atom": -3.857, "structure_is_from": "the Materials Project"}, {"formula": "CuO", "space_group": "C2/c", "share_of_atoms": 0.125, "formation_energy_eV_per_atom": -0.771, "structure_is_from": "the Materials Project"}, {"formula": "Cu", "share_of_atoms": 0.062}], "energy_above_that_mixture_meV_per_atom": 83}, "structure": {"cell": {"a": 3.029, "c": 11.388}, "sites": [["Cu", "2d", "1/3", "2/3", 0.257], ["Sc", "1a", 0, 0, 0], ["Al", "1b", 0, 0, 0.5], ["O", "2d", "1/3", "2/3", 0.0964], ["O", "2d", "1/3", "2/3", 0.4197]], "relaxed_in": "r²SCAN", "before_relaxation": {"source": "a calculated one from the Open Quantum Materials Database", "space_group": "P-3m1", "cell": {"a": 3.017, "c": 11.416}, "sites": [["Cu", "2d", "1/3", "2/3", 0.2573], ["Sc", "1a", 0, 0, 0], ["Al", "1b", 0, 0, 0.5], ["O", "2d", "1/3", "2/3", 0.0973], ["O", "2d", "1/3", "2/3", 0.4192]]}}, "notes_on_the_results": {"notes": ["Through its 6 O, Sc shares edges with 6 Sc. Through its 6 O, Al shares edges with 6 Al. That count leaves out Cu.", "No moments survive from a start with parallel spins.", "The band gap is indirect, from a point near k = (0.41, 0.19, 0.5) to Γ. The least direct gap lies at M. Here k is in the reciprocal axes of the conventional cell."]}, "run_times": {"relaxation_and_ground_state": ["The learned potential PET-MAD, first guess at the structure, which DFT may not use (8 atoms): 13 s on 4 vCPUs (AMD EPYC).", "r²SCAN single point, 2 runs (8 atoms): 10 s (128 k-points, spin-polarised) and 11 s (576 k-points) on 4 vCPUs (AMD EPYC).", "r²SCAN relaxation (8 atoms, 128 k-points, 5 steps): 11 s on 4 vCPUs (AMD EPYC).", "r²SCAN single point with band energies, 2 runs (8 atoms, 128 k-points): 7 s (bands at 42 k-points) and 9 s (bands at 96 k-points) on 4 vCPUs (AMD EPYC).", "Together these used 4.1 vCPU-minutes."]}}